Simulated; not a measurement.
{"formula": "BaCaBiBr", "space_group": "R-3m", "property": "refractive index and optical absorption", "method": {"name": "r²SCAN with spin–orbit coupling, by independent particles, with the shift that would give HSE06's gap without the coupling, and without excitons, local fields or phonons", "program": "dft", "known_error": "In our tests it missed 15 measured gaps of compounds of Tl, Pb or Bi by 0.4 eV on average, mostly too low, and eight refractive indices were 4% too high."}, "notes": ["Each transition is smeared by 0.1 eV, which limits how well an onset is placed.", "The remaining notes are on the crystal's structure and ground state.", "Without spin–orbit coupling, the gap in r²SCAN+rVV10 of a compound of Pb, Bi or Po can be far wider than the real one, as it is in PbTe and Bi₂Te₃.", "With spin–orbit coupling a gap in r²SCAN+rVV10 is usually too narrow, so it needn't be nearer the real one than the gap without."], "values": {"refractive_index_at_long_wavelengths": 2.46, "electronic_permittivity": 6.05, "refractive_index_at_589_nm": 2.97, "refractive_index_at_589_nm_by_polarisation": {"across c": 3.04, "along c": 2.82}, "birefringence_at_long_wavelengths": 0.042, "birefringence_at_589_nm": 0.219, "abbe_number": null, "onset_of_direct_absorption_at_1_per_μm_eV": 2.2, "onset_above_band_gap_eV": 0.18, "onset_of_direct_absorption_at_10_per_μm_eV": 2.43, "direct_absorption_at_589_nm_per_μm": 0, "efficiency_of_an_ideal_solar_cell_0.5_μm_thick_by_direct_absorption_percent": 16.9}, "structure": {"cell": {"a": 5.276, "c": 38.902}, "sites": [["Ba", "6c", 0, 0, 0.1084], ["Ca", "6c", 0, 0, 0.3035], ["Bi", "6c", 0, 0, 0.3874], ["Br", "6c", 0, 0, 0.1954]], "relaxed_in": "r²SCAN+rVV10", "starting_structure": "a calculated one from the Alexandria database"}, "ground_state": {"method": "r²SCAN+rVV10", "program": "dft", "energy_above_hull_meV_per_atom": 24, "magnetic_order": "none"}, "notes_on_the_results": {"notes": ["Every transition is moved up by 0.23 eV, which without the coupling would make the least direct gap 2.54 eV, as in HSE06. The coupling narrows r²SCAN's least direct gap by 0.38 eV, to 1.93 eV, which the shift makes 2.16 eV. It narrows r²SCAN's band gap by 0.44 eV, and the same change turns the 2.46 eV in HSE06 into 2.03 eV.", "Some polarisation reaches 1 per μm at 2.19 eV, and at 2.35 eV all of them do, a spread of 0.17 eV. By axis, it is first reached at 2.19 eV across c and 2.35 eV along c.", "Up to 9 eV, the mean ε₂, smoothed by 0.1 eV, has a peak of 8.0 at 3.1 eV.", "The mean index rises by 0.5136 from 656 to 486 nm, for an Abbe number of 3.8, which doesn't count, since the crystal absorbs at or near those wavelengths.", "Sunlight (AM1.5G) offers 14.0 mA/cm² above the band gap of 2.03 eV, of which a film 500 nm thick on a mirror, with no reflection at its front, absorbs 10.7 by direct transitions. With only the radiative loss of a perfect absorber with that gap, a film's efficiency would be 16.9%.", "Without the coupling, by the same functional and shift, absorption would reach 1 per μm at 2.54 eV, which is 0.08 eV above its band gap of 2.46 eV; the spread between polarisations would be 0.20 eV; the index at 589 nm would be 2.78; a film's efficiency would be 11.2%."]}, "run_times": {"this_property": ["r²SCAN single point, 2 runs (8 atoms): 5 s (49 k-points) and 9 s (144 k-points) on 4 vCPUs (Intel Xeon).", "r²SCAN single point with band energies, 2 runs (8 atoms, 49 k-points): 11 s (bands at 8 k-points) and 16 s (bands at 28 k-points) on 4 vCPUs (Intel Xeon).", "HSE06 single point with band energies (8 atoms, 49 k-points, bands at 3 k-points): 29 s on 16 vCPUs (Intel Xeon).", "r²SCAN+SOC single point with band energies (8 atoms, 49 k-points, with a search for the band edges over many further k-points): 11 s on 16 vCPUs (Intel Xeon).", "r²SCAN+SOC single point with independent-particle optics (8 atoms, 64 k-points, 4,096-point k-mesh for the optics, 230 bands): 7.2 min on 16 vCPUs (Intel Xeon).", "r²SCAN single point with independent-particle optics (8 atoms, 64 k-points, 4,096-point k-mesh for the optics, 115 bands): 46 s on 16 vCPUs (Intel Xeon).", "r²SCAN single point with independent-particle optics (8 atoms, 64 k-points, 115 bands, k·p interpolation between the k-points): 51 s on 4 vCPUs (Intel Xeon).", "Together these used 2.4 vCPU-hours."]}}